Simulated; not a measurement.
{"formula": "Mg5MnAg6", "space_group": "Immm", "property": "altermagnetism and spin splitting", "method": {"name": "r²SCAN", "program": "dft", "known_error": "Its classing of a given order agreed with a second analysis for all 137 antiferromagnets in our tests, so it is as sure as the calculated order and structure."}, "notes": ["The remaining notes are on the crystal's structure and ground state.", "r²SCAN can give a metal moments that are too large, or that the real one lacks, and can choose the wrong order."], "values": {"is_altermagnet": false, "largest_spin_moment_within_a_sphere_μB": 4.3}, "structure": {"cell": {"a": 4.65, "b": 6.563, "c": 13.988}, "sites": [["Mg", "2a", 0, 0, 0], ["Mg", "4i", 0, 0, 0.3332], ["Mg", "4j", 0.5, 0, 0.1664], ["Mn", "2d", 0.5, 0, 0.5], ["Ag", "4h", 0, 0.2441, 0.5], ["Ag", "8l", 0, 0.2529, 0.1648]], "relaxed_in": "r²SCAN", "starting_structure": "a calculated one from the Alexandria database"}, "ground_state": {"method": "r²SCAN", "program": "dft", "energy_above_hull_meV_per_atom": 22, "magnetic_order": "antiferromagnetic"}, "notes_on_the_results": {"notes": ["In the calculated order, spins are parallel out to 8.04 Å, and opposed in all of the Mn–Mn pairs at 8.07 Å and in none at 9.30 Å. The real crystal's pattern can be another.", "It isn't an altermagnet, since a translation takes one spin's atoms to the other's, which makes the two spins' bands the same at every k-point. None of the orders that were searched is one."]}}